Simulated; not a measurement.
{"formula": "MgPt2O6", "space_group": "P-31m", "property": "magnetic ordering temperature, exchange couplings and magnons", "method": {"name": "r²SCAN linear response, with a classical Monte Carlo", "program": "The DFT code and UppASD 6.0.2", "known_error": "Our tests had too few crystals with such spins to give its error, but a weak ferromagnet's temperature can be over ten times too high."}, "notes": ["These values belong to the calculated collinear order, which may well not be the real one, and another order would have others.", "The spins are turned slightly, with all the electrons free to relax, and the energy is mapped on E = −Σ J e·e over pairs of unit vectors, so a positive J favours parallel spins.", "The response is on a k-mesh of 1,200 points, with 102 empty bands and a smearing of 0.1 eV.", "The Curie–Weiss temperature is much rougher than an ordering temperature, and can have the wrong sign where couplings compete.", "The values leave out spin–orbit coupling.", "The remaining notes are on the crystal's structure and ground state.", "Without a U, r²SCAN can turn an insulating oxide or halide with moments into a metal.", "r²SCAN can give a metal moments that are too large, or that the real one lacks, and can choose the wrong order."], "caution": "Some of these results are doubtful; see the notes after them.", "values": {"curie_temperature_K": null}, "structure": {"cell": {"a": 5.145, "c": 4.316}, "sites": [["Mg", "1a", 0, 0, 0], ["Pt", "2d", "1/3", "2/3", 0.5], ["O", "6k", 0.3473, 0, 0.2578]], "relaxed_in": "r²SCAN", "starting_structure": "a calculated one from the Alexandria database"}, "ground_state": {"method": "r²SCAN", "program": "dft", "energy_above_hull_meV_per_atom": 91, "magnetic_order": "ferromagnetic"}, "notes_on_the_results": {"notes": ["None of the figures below is given as a value, since its spins lie on molecules or small clusters, whose atoms turn together, and the model takes each atom for a spin of its own.", "An oxide or a halide without a gap is often a false metal, whose couplings can be far from the real crystal's.", "In this calculation it is a metal. Its spins are Pt 0.34 and O 0.22 μB, with what they induce around them.", "The chief couplings in meV, each with the first atom's number of such neighbours: Pt–O +13.6 (6 at 1.98 Å), +3.4 (6 at 3.68 Å); O–O −2.5 (1 at 2.62 Å), +25.7 (1 at 2.72 Å), +0.9 (2 at 2.75 Å), +0.06 (2 at 2.85 Å), −0.36 (4 at 2.91 Å), +3.6 (2 at 3.09 Å), −2.1 (2 at 3.96 Å); Pt–Pt +4.4 (3 at 2.97 Å). They are chosen by strength, number and nearness, and the strongest left out is O–O +1.5 (1 at 4.14 Å).", "All of one atom's couplings add up to: Pt +120, O +60.7 meV. The model fades them out between 7 and 14 Å, and each sum is of the faded ones, though the chief couplings are given whole.", "In the model this order is stable against every small turn, so no spiral, canting or other order lies lower.", "In a classical Monte Carlo (UppASD) it orders at 217 K, against 315 K in mean field. Moments this small change their size as they turn, which the model leaves out, so the temperatures may be wrong by a factor of two or more. The Curie–Weiss temperature is +315 K.", "Magnons, by UppASD's linear spin-wave theory without anisotropy: their band is 1010 meV wide, and the stiffness D of ħω = Dq² is 370 meV Å², the geometric mean of three principal values that run from 300 to 410. That is an exchange stiffness A of 3.0 pJ/m. The higher magnons would be broadened by the electrons' spin flips. The model holds these small moments at a fixed size, so its magnons may be far off.", "The remaining notes are on the crystal's structure and ground state.", "The Pt ions lie on a symmetry axis and, by a rough count from the net moment, may have their d level partly filled, and no run started from a Jahn–Teller distortion that alternates from ion to ion. So r²SCAN could have missed a gap that needs such a distortion, or an order of the orbitals or charges.", "Spin–orbit coupling takes the ground state's density of states at the Fermi level from 0.26 to 0.38 per eV per atom."]}, "run_times": {"this_property": ["r²SCAN single point (9 atoms, 162 k-points, spin-polarised, light settings): 8 s on 4 vCPUs (AMD EPYC).", "r²SCAN single point with exchange couplings (9 atoms, 1,200 k-points, spin-polarised): 47 min on 16 vCPUs (AMD EPYC).", "UppASD, classical Heisenberg Monte Carlo temperature scan with the model's ground state and spin waves (8 spins and 3,741 couplings per cell, supercells of some thousands of spins): 28 s on 16 vCPUs (Intel Xeon).", "Together these used 13 vCPU-hours."]}}